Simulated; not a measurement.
{"formula": "AgCo2F12", "space_group": "P-1", "property": "orbital make-up of the electronic states", "method": {"name": "r²SCAN+U+rVV10 (U = 2.3 eV on Co), with Löwdin's projections of the states", "program": "our DFT code", "known_error": "In our tests on eleven compounds of Cr to Ni, VASP's U, which acts on other orbitals than our DFT code's, gave the d states 1 to 9 points more of the valence edge, in one made the lowest empty state another band's, and moved the d states' centre up by up to 0.4 eV and the anion's p down by up to 0.6 in the five where those were compared, while another choice of orbitals often changes a share by 10 to 60% of itself."}, "notes": ["Our DFT code projects the states on free atoms' orbitals, made orthogonal by Löwdin's method, and our own script averages over energy, so counts and shares are approximate.", "A shell's centre is the mean energy of the middle 80% of its filled states, over all its element's atoms, and its marks are the means around their 10% and 90% points. Its count includes its share of the bonds, so a formally empty shell has one too.", "What a shell has below the lowest energy that is counted, as in the 2s bands of N, O and F, is left out, so its count can be short.", "Energies are from the valence-band top, and states are counted down to −12 eV. A shell may have gaps between its marks, so its centre is a mean and needn't be a level. Weight in a distant band can pull a mark far out, and the centre too.", "The U lowers the filled states of the shell that it acts on and raises the empty ones, so these figures depend on its size.", "The shares of the highest filled and the lowest empty state are means over any states that are degenerate with them. Those within 0.3 eV can differ, since a flatter band nearby can outweigh that state.", "The rest of the states lies in shells that aren't named, such as most elements' outer s, or in no orbital, as between the atoms. Most metals' empty p shells aren't projected on, so their neighbours' counts and shares take in part of that weight.", "The remaining notes are on the crystal's structure and ground state.", "r²SCAN+U+rVV10 can choose the wrong magnetic order, or give one to a crystal that really has none."], "caution": "The crystal's structure or ground state is in some doubt; see the notes after the results.", "structure": {"cell": {"a": 4.77, "b": 5.219, "c": 8.527, "alpha": 75.63, "beta": 89.27, "gamma": 62.56}, "sites": [["Ag", "1a", 0, 0, 0], ["Co", "2i", 0.2184, 0.5237, 0.7142], ["F", "2i", 0.1845, 0.2503, 0.2796], ["F", "2i", 0.1989, 0.2536, 0.9435], ["F", "2i", 0.1975, 0.261, 0.6302], ["F", "2i", 0.28, 0.741, 0.8748], ["F", "2i", 0.2974, 0.7469, 0.5526], ["F", "2i", 0.3514, 0.7173, 0.2037]], "relaxed_in": "r²SCAN+U+rVV10 (U = 2.3 eV on Co)", "starting_structure": "a guess, made by putting other elements into another crystal's structure, and relaxing or resizing it with learned potentials"}, "values": {"filled_shells": {"Ag 4d": {"electrons_per_atom": 8.6, "centre_eV": -4.28, "lower_mark_eV": -6.4, "upper_mark_eV": -1.0}, "Co 3d": {"electrons_per_atom": 6.5, "centre_eV": -5.37, "lower_mark_eV": -7.0, "upper_mark_eV": -1.3}, "F 2p": {"electrons_per_atom": 5.5, "centre_eV": -2.11, "lower_mark_eV": -4.8, "upper_mark_eV": -0.6}}, "shares_within_0.3_eV_of_the_valence_band_top_percent": {"F 2p": 76, "Co 3d": 11, "Ag 4d": 11, "the rest": 1}, "shares_within_0.3_eV_of_the_conduction_band_bottom_percent": {"F 2p": 57, "Ag 4d": 34, "Co 3d": 6, "the rest": 3}, "shares_of_the_highest_filled_state_percent": {"F 2p": 78, "Ag 4d": 20, "Co 3d": 1, "the rest": 1}, "shares_of_the_lowest_empty_state_percent": {"F 2p": 57, "Ag 4d": 36, "Co 3d": 4, "the rest": 3}, "other_spins_edge_below_the_valence_band_top_eV": 0.06, "other_spins_edge_above_the_conduction_band_bottom_eV": 0.17, "top_and_bottom_have_opposite_spins": true}, "ground_state": {"method": "r²SCAN+U+rVV10", "program": "our DFT code", "energy_above_hull_meV_per_atom": 49, "magnetic_order": "ferrimagnetic", "kind_of_order_is_decided_in_this_method": false}, "notes_on_the_results": {"notes": ["The remaining notes are on the crystal's structure and ground state.", "The magnetic order is undecided, since the lowest states are too close to rank with confidence.", "The gap depends on the order: in r²SCAN+U+rVV10 and on the same k-points, another state, with opposed spins and no net moment, has a gap that is 0.07 eV wider.", "The crystal has moments on Ag, which has no U, and in our tests on such compounds the gap in r²SCAN+U+rVV10 was typically a third of HSE06's."]}, "run_times": {"this_property": ["Our DFT code, r²SCAN+U+rVV10 single point with density of states (15 atoms, 196 k-points, 1,183-point k-mesh for the density of states, spin-polarised): 1.8 min on 16 vCPUs (AMD EPYC)."]}}